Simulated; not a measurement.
{"formula": "Ba2ZrO4", "space_group": "I4/mmm", "property": "core-level binding energy in X-ray photoemission", "of": {"line": "Ba 3d5/2"}, "method": {"name": "HSE06 without the valence electrons' spin–orbit coupling, with a core electron taken out of one atom in a supercell of 56 atoms, and the valence electrons relaxed (ΔSCF)", "program": "dft", "known_error": "In our tests without moments, this calculation in HSE06 put 15 measured lines of elements past Ti too low by 0.4 to 2.8 eV, and in our runs it put the 3d lines of Ba and Cs about 5 eV below estimates that add r²SCAN's shift to the metal's measured line, so only differences between one element's crystals should be set against measurements."}, "notes": ["The hole leaves the supercell charged. The DFT code adds 0.46 eV for its periodic images, with the electrons' permittivity of 4.1 to 4.2 that it gives in r²SCAN.", "Counted from the valence band's top, an energy tells as much of that top as of the atom's charge, and a spectrum that is counted from the Fermi level would lie higher.", "The energies are the calculation's own, with no measured line to set their scale. In the supercell, the DFT code's search for a lower state of the electrons was off. Satellites, vibrations and surfaces are left out.", "The remaining notes are on the crystal's structure and ground state.", "The gap in r²SCAN is typically 20 to 30% too narrow, by our tests."], "values": {"binding_energy_from_the_valence_band_top_eV": 773.38, "counted_from": "the valence band's top"}, "structure": {"cell": {"a": 4.196, "c": 13.474}, "sites": [["Ba", "4e", 0, 0, 0.3527], ["Zr", "2a", 0, 0, 0], ["O", "4c", 0, 0.5, 0], ["O", "4e", 0, 0, 0.1572]], "relaxed_in": "r²SCAN", "starting_structure": "a calculated one from the Materials Project"}, "ground_state": {"method": "r²SCAN", "program": "dft", "energy_above_hull_meV_per_atom": 0, "magnetic_order": "none"}, "notes_on_the_results": {"notes": ["The same calculation in plain r²SCAN gives 776.96 eV. Part of that difference is the core's own, and alike in all of the element's crystals."]}, "run_times": {"this_property": ["HSE06 single point (7 atoms, 72 k-points): 9 s on 16 vCPUs (AMD EPYC).", "r²SCAN DFPT permittivity and Born charges with their ground state (7 atoms, 72 k-points, 72-point k-mesh for the density and further k-points of its own for the field's response): 15 s on 4 vCPUs (AMD EPYC).", "pydefect, image-charge correction: 2 s on 4 vCPUs (AMD EPYC).", "HSE06 ΔSCF core-level binding energy from a ground state and a spin-polarised core-hole run (56 atoms, 9 k-points): 16 min on 16 vCPUs (AMD EPYC).", "r²SCAN single point (7 atoms, 72 k-points): 5 s on 4 vCPUs (AMD EPYC).", "r²SCAN ΔSCF core-level binding energy from a ground state and a spin-polarised core-hole run (56 atoms, 9 k-points): 53 s on 16 vCPUs (AMD EPYC).", "Together these used 4.4 vCPU-hours."]}}